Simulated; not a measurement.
{"formula": "GdFeO3", "space_group": "Pnma", "property": "the optical frequencies, with the atoms that move in each", "method": {"name": "lattice dynamics at Γ, starting from the crystal as relaxed in revPBE+D3", "program": "our DFT code", "run_in": "revPBE+D3", "as_run": ["Our DFT code calculated the vibrations at Γ by perturbation theory in revPBE+D3, for the relaxed crystal, in its magnetic order and averaged over that order's domains."], "in_general": "The harmonic frequencies at the zone centre of the primitive cell are calculated in the ground state's own method and magnetic order, for a metal or an insulator. They leave out the longitudinal shift, anharmonicity and the rest of the zone, so they can't show that a crystal is stable. Against 15 or more crystals' measurements, r²SCAN's and HSE06's highest frequency was typically 2 or 3% off, more if soft. Our DFT code gives the force constants, or VASP the forces on displaced atoms, from which our own scripts take them. The scripts impose the crystal's symmetry and the acoustic sum rule, and find the modes."}, "notes": ["Our DFT code calculated the vibrations at Γ by perturbation theory in revPBE+D3, for the relaxed crystal, in its magnetic order and averaged over that order's domains."], "values": {"lowest_optical_vibration_at_Γ_in_cm⁻¹": 74, "highest_vibration_at_Γ_without_the_longitudinal_shift_in_cm⁻¹": 564}, "structure": {"cell": {"a": 5.645, "b": 7.653, "c": 5.323}, "sites": [["Gd", "4c", 0.0678, 0.25, 0.4819], ["Fe", "4a", 0, 0, 0], ["O", "4c", 0.466, 0.25, 0.6053], ["O", "8d", 0.1966, 0.5541, 0.6946]], "relaxed_in": "revPBE+D3", "starting_structure": "a measured one from the Crystallography Open Database"}, "notes_on_the_results": {"notes": ["Optical vibrations at Γ in cm⁻¹, each with the element that has the largest share of its kinetic energy: 74 (82% Gd), 83 (76% Gd), 92 (75% Gd), 102 (97% Gd), 105 (97% Gd), 122 (97% Gd), 132 (92% Gd), 136 (77% Fe), 142 (89% Gd), 147 (66% Fe), 149 (61% O), 152 (99% Gd), 165 (39% Fe), 166 (75% Fe), 168 (93% Fe), 196 (52% Fe), 202 (63% O), 208 (70% O), 212 (74% Fe), 241 (94% O), 243 (92% O), 255 (71% Fe), 264 (51% Fe), 268 (91% Fe), 274 (78% Fe), 277 (54% Fe), 281 (99% O), 302 (73% O), 302 (97% O), 307 (57% O), 309 (90% O), 316 (100% O), 318 (98% O), 320 (62% Fe), 322 (86% O), 334 (98% O), 349 (100% O), 357 (100% O), 357 (86% O), 366 (99% O), 389 (98% O), 390 (90% O), 439 (100% O), 456 (99% O), 457 (96% O), 459 (100% O), 459 (98% O), 468 (99% O), 485 (98% O), 486 (95% O), 500 (89% O), 501 (98% O), 510 (100% O), 514 (98% O), 520 (98% O), 532 (100% O), 564 (100% O). In a polar crystal these are the transverse frequencies.", "Each element's frequency in cm⁻¹, if one of its atoms moved in every primitive cell, all in step, with the other atoms held, as a root mean square over sites and directions: Gd 138, Fe 232 and O 388. The root mean square of all the frequencies at Γ, with the three acoustic ones as zero, is 324 cm⁻¹."]}, "run_times": {"this_calculation": ["Our DFT code, revPBE+D3 DFPT Γ-point phonons with their ground state (20 atoms, 180 k-points, spin-polarised): 75 min on 16 vCPUs (AMD EPYC)."]}}